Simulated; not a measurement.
{"formula": "La6SbTe5", "space_group": "C2/m", "property": "electric field gradients and quadrupole couplings", "method": {"name": "r²SCAN+rVV10", "program": "dft", "known_error": "In our tests on 74 crystals, 83 quadrupole couplings of various elements lay typically 10% from the measured ones, and within 25% four times in five, though small ones can be far off."}, "notes": ["Spin–orbit coupling is left out, which can move the gradients at and beside Sb and Te. In our tests it moved some heavy elements' by next to nothing, and Bi's in Bi₂Se₃ by over half."], "caution": "Some of these results are doubtful; see the notes after them.", "values": {"sites": null}, "structure": {"cell": {"a": 7.932, "b": 13.741, "c": 7.924, "beta": 109.5}, "sites": [["La", "4i", 0.2464, 0, 0.7524], ["La", "8j", 0.2466, 0.1643, 0.2464], ["Sb", "2a", 0, 0, 0], ["Te", "2d", 0, 0.5, 0.5], ["Te", "4g", 0, 0.3334, 0], ["Te", "4h", 0, 0.1682, 0.5]], "relaxed_in": "r²SCAN+rVV10", "starting_structure": "a calculated one from the Alexandria database"}, "ground_state": {"method": "r²SCAN+rVV10", "program": "dft", "energy_above_hull_meV_per_atom": 0, "magnetic_order": "none"}, "notes_on_the_results": {"notes": ["The gradients are for atoms at rest. Vzz is the tensor's principal value of largest size, in 10²¹ V/m², and η its asymmetry. C_Q is the size of eQVzz/h, for ¹²¹Sb, which has spin 5/2 and Q = −543 mb (Stone, IAEA, INDC(NDS)-0833, 2021). A site's number counts its element's sites in the structure's order. None is given as a value, since a gradient at Sb didn't settle.", "The gradient at Sb didn't settle, since its Vzz of about +0.40 changes by 0.14 on a coarser mesh of k-points.", "Vzz at other sites: La1 −2.75, La2 −2.85, Te1 +1.93, Te2 +0.70, Te3 −1.12.", "At another element's site that isn't called unsure, a coarser mesh of k-points may change the gradient by up to a quarter, or by 0.04 × 10²¹ V/m² where it is small."]}, "run_times": {"this_property": ["r²SCAN+rVV10 single point with electric field gradients, 2 runs (12 atoms): 20 s (8×8×8 k-mesh) and 24 s (240 k-points) on 16 vCPUs (AMD EPYC)."]}}